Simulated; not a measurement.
{"formula": "CsSCN", "space_group": "Pnma", "property": "band gap under pressure", "method": {"name": "r²SCAN+rVV10, from cells of slightly less and more volume with the shape and atoms relaxed, at 0 K", "program": "dft", "known_error": "In our tests of r²SCAN on nine mostly stiff crystals without moments, the gap's dE/d ln V was on average 1.0 eV from the measured one and its dE/dP 7 meV per GPa, though a soft crystal's error per GPa can be many times that."}, "notes": ["The remaining notes are on the crystal's structure and ground state.", "The gap in r²SCAN+rVV10 is typically 20 to 30% too narrow, by our tests."], "values": {"gap_slope_with_pressure_meV_per_GPa": -89.2, "gap_slope_with_log_volume_eV": 1.45, "least_direct_gap_slope_with_log_volume_eV": 1.25, "hydrostatic_bulk_modulus_GPa": 16.3}, "measured": ["Measured: bulk modulus 13.2 GPa (adiabatic)."], "structure": {"cell": {"a": 7.885, "b": 6.186, "c": 8.346}, "sites": [["Cs", "4c", 0.1768, 0.25, 0.1094], ["C", "4c", 0.1697, 0.25, 0.5605], ["N", "4c", 0.2845, 0.25, 0.4698], ["S", "4c", 0.0153, 0.25, 0.6906]], "relaxed_in": "r²SCAN+rVV10", "starting_structure": "a calculated one from the Materials Project"}, "ground_state": {"method": "r²SCAN+rVV10", "program": "dft", "energy_above_hull_meV_per_atom": 9, "band_gap_eV": 4.65, "magnetic_order": "none"}, "notes_on_the_results": {"notes": ["With 2% less and more volume (steps of 0.02 in ln V), and the shape and atoms relaxed, the pressure changes by +0.34 and −0.31 GPa, which is a bulk modulus of 16.3 GPa. Each 1% of volume changes a by 0.49%, b by 0.37% and c by 0.14%.", "The r²SCAN+rVV10 gap changes by −29 meV when squeezed and by +29 meV when stretched, so dE/d ln V is 1.45 eV and dE/dP is −89.2 meV per GPa.", "The least direct gap changes by −25 meV when squeezed and by +25 meV when stretched, so its dE/d ln V is 1.25 eV and its dE/dP is −76.9 meV per GPa."]}, "run_times": {"this_property": ["r²SCAN+rVV10 relaxation in a fixed cell, 8 runs (16 atoms, 96 k-points): from 10 s to 29 s (both of those: 4 steps) on 16 vCPUs, summing to 2.0 min.", "r²SCAN+rVV10 single point with band energies, 3 runs (16 atoms, 24 k-points): from 9 s (bands at 34 k-points) to 11 s (bands at 33 k-points) on 16 vCPUs (AMD EPYC), summing to 29 s.", "Together these used 39 vCPU-minutes."]}}